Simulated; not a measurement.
{"formula": "NaBr", "space_group": "Fm-3m", "property": "the elastic constants, and the bulk, shear and Young's moduli", "method": {"name": "small strains, starting from the crystal as relaxed in rev-vdW-DF2", "program": "VASP 6.6.1", "run_in": "rev-vdW-DF2", "as_run": ["VASP strained the relaxed crystal, in rev-vdW-DF2."], "in_general": "The cell is strained slightly along each independent direction, its atoms are relaxed, and the elastic constants are read from the stresses, in the ground state's own method and magnetic order. The moduli are Hill's means for a dense polycrystal at 0 K. They say how a perfect crystal gives at first, and nothing of when it yields or breaks. Our DFT code, VASP or ABINIT gives the forces and stresses, and our own scripts fit the constants to them. Outside our DFT code they also relax the atoms, and they correct VASP's stress for its cutoff."}, "notes": ["VASP strained the relaxed crystal, in rev-vdW-DF2."], "structure": {"cell": {"a": 5.952}, "sites": [["Na", "4a", 0, 0, 0], ["Br", "4b", 0.5, 0.5, 0.5]], "relaxed_in": "rev-vdW-DF2", "starting_structure": "a measured one from the Crystallography Open Database"}, "values": {"bulk_modulus_in_GPa": 22, "shear_modulus_in_GPa": 13, "Young's_modulus_in_GPa": 33}, "notes_on_the_results": {"notes": ["Elastic constants in GPa (atoms relaxed under strains of about 1%): C₁₁ = 47.1, C₁₂ = 9.0, C₄₄ = 10.1.", "A polycrystal, by Hill's mean: bulk modulus 21.7 GPa, shear modulus 13.0 GPa, Young's modulus 32.6 GPa, Poisson's ratio 0.25."]}, "run_times": {"this_calculation": ["The learned potential PET-OMat, finite-difference Hessian to precondition DFT's relaxation, 2 runs (2 atoms): 1 s each on 4 vCPUs (AMD EPYC).", "VASP, rev-vdW-DF2 relaxation in a fixed cell for the elastic constants, 2 runs (2 atoms, 7×7×7 k-mesh, 1 step): 18 to 45 s each on 16 vCPUs.", "Together these used 17 vCPU-minutes."]}}